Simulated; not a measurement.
{"formula": "Cu2PdGa", "space_group": "P4/mmm", "property": "Bader charges", "method": {"name": "r²SCAN, with Bader's analysis of the density", "program": "our DFT code", "known_error": "In our tests on over 100 crystals, our DFT code's and VASP's mean charges of an element differed by 0.01 e in the median, and by about 0.3 e at most, in perchlorates, where our DFT code's match a calculation with all the electrons."}, "notes": ["A Bader charge is not an oxidation state: in a salt it's usually smaller, and in an alloy it also counts how the atoms share the space.", "Our own script averages the atoms' charges, and gives any maximum of the density on a bond between two like atoms of a non-metal or metalloid to those atoms.", "Electrons between the atoms, as in an electride, count as an atom's unless the density has a maximum there."], "values": {"mean_charges_e": {"Cu": 0.05, "Pd": -0.54, "Ga": 0.45}, "mean_basin_volumes_Å3": {"Cu": 11.8, "Pd": 16.2, "Ga": 12.3}}, "structure": {"cell": {"a": 3.686, "c": 3.829}, "sites": [["Cu", "2e", 0, 0.5, 0.5], ["Pd", "1a", 0, 0, 0], ["Ga", "1c", 0.5, 0.5, 0]], "relaxed_in": "r²SCAN", "starting_structure": "a calculated one, made by putting other elements into a structure from the Materials Project or the Crystallography Open Database and relaxing it with the learned potential PET-OMat"}, "ground_state": {"method": "r²SCAN", "program": "our DFT code", "energy_above_hull_meV_per_atom": 42, "magnetic_order": "none"}, "run_times": {"this_property": ["Our DFT code, r²SCAN single point with Bader charges (4 atoms, 3,888 k-points): 25 s on 4 vCPUs (AMD EPYC)."]}}